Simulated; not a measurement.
{"formula": "NbNiGe", "space_group": "Pnma", "property": "core-level shift in X-ray photoemission", "of": {"line": "Nb 3d", "reference": "niobium, in space group 229"}, "method": {"name": "r²SCAN without spin–orbit coupling, with a core electron lifted to the Fermi level on one atom in a supercell of 48 atoms, and the valence electrons relaxed (ΔSCF). Our own script subtracts the reference crystal's result", "program": "VASP 6.6.1", "known_error": "In our tests on 43 lines of metals it missed the measured shifts by 0.3 eV on average, and Pd's and Pt's in intermetallics were about 0.6 too high."}, "notes": ["A positive shift is a higher binding energy than the reference's. The initial-state part is from the level's depth in the ground state, and the screening part is positive where the hole is screened less well than in the reference. Satellites, vibrations and surfaces are left out.", "The level's depth is from the crystal's own cell, and the screening part from two runs of the supercell with the same settings, with the hole and without. There the hole's atom is a species of its own, and the others may have softer PAW files.", "The reference was calculated at its measured structure."], "values": {"binding_energy_from_the_fermi_level_eV": 203.41, "binding_energy_shift_eV": 1.11, "initial_state_part_eV": 1.22, "screening_part_eV": -0.11, "counted_from": "the Fermi level", "reference_counted_from": "the Fermi level"}, "structure": {"cell": {"a": 6.295, "b": 3.756, "c": 7.173}, "sites": [["Nb", "4c", 0.0168, 0.25, 0.1768], ["Ni", "4c", 0.1592, 0.25, 0.5704], ["Ge", "4c", 0.2826, 0.25, 0.8847]], "relaxed_in": "r²SCAN", "starting_structure": "a calculated one from the Materials Project"}, "ground_state": {"method": "r²SCAN", "program": "our DFT code", "energy_above_hull_meV_per_atom": 0, "magnetic_order": "none"}, "run_times": {"this_property": ["VASP, r²SCAN ground state with its core levels, 2 runs: 19 s (1 atom, 23×23×23 k-mesh) and 5.9 min (12 atoms, 540 k-points) on 16 vCPUs.", "VASP, r²SCAN ΔSCF core-level binding energy from a ground state and a core-hole run, 2 runs: 7.2 min (27 atoms, 4×4×4 k-mesh) and 17 min (48 atoms, 45 k-points) on 16 vCPUs (AMD EPYC).", "Together these used 8.0 vCPU-hours.", "Its runs, timed or not, include those on its reference."]}}